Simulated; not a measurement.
{"formula": "Ag2Si2O5", "space_group": "Pbcn", "property": "Seebeck coefficient against doping and temperature", "of": {"carriers": "electrons"}, "method": {"name": "Boltzmann equation at a constant relaxation time, on r²SCAN's bands with spin–orbit coupling", "program": "The DFT code and BoltzTraP2 26.3.1", "known_error": "In our only tests with gaps over 1 eV in r²SCAN, on three oxides and TiCoSb, whose gaps reach 2.2 eV, it fell short of all 14 measured coefficients, typically by a third. Our checks add no k-points between the lines that a note describes, so a value can occasionally be off by several times what they show, above all where many bands cross near an edge, as in a supercell."}, "notes": ["Each mass is that of one parabolic band with as many electrons and the same conductivity or Seebeck coefficient.", "The values without an axis are for grains of all orientations side by side.", "While one sign of carrier conducts, the coefficient depends on how the relaxation time changes with energy, and not on its length. The second set of values has scattering in proportion to the density of states, which in doped crystals missed measurements by more, nearly always falling short, and sometimes had the wrong sign.", "The highest power factor is sought among the dopings of 10¹⁷ to 10²¹ per cm³ that give the coefficient the carriers' own sign, and leave the Fermi level within 0.5 eV of the gap.", "Doping only moves the Fermi level in the static crystal's bands, which is crude at 10²¹ per cm³. Phonon drag and polarons are left out, and whether the crystal can be so doped or so heated isn't calculated.", "The remaining notes are on the crystal's structure and ground state.", "r²SCAN puts Cu's and Ag's filled d levels too high, so such a compound's gap is typically 0.8 to 1.5 eV too narrow, and can close."], "values": {"net_doping_per_cm3": [1e+18, 1e+19, 1e+20, 1e+21], "seebeck_coefficient_microvolt_per_K": {"300 K": [-434, -241, -86, -21], "600 K": [-525, -329, -149, -42], "900 K": [-579, -382, -194, -62]}, "seebeck_coefficient_with_scattering_by_density_of_states_microvolt_per_K": {"300 K": [-387, -197, -55, -13], "600 K": [-474, -279, -104, -23], "900 K": [-525, -328, -142, -36]}, "seebeck_coefficient_by_axis_microvolt_per_K": {"a": {"300 K": [-435, -242, -87, -26], "600 K": [-528, -332, -152, -50], "900 K": [-586, -388, -201, -72]}, "b": {"300 K": [-435, -242, -87, -29], "600 K": [-530, -334, -155, -54], "900 K": [-589, -392, -206, -75]}, "c": {"300 K": [-431, -238, -82, null], "600 K": [-518, -321, -138, null], "900 K": [-562, -365, -173, null]}}, "conductivity_over_relaxation_time_1e18_per_ohm_m_s": {"300 K": [0.044, 0.44, 4.1, 29], "600 K": [0.042, 0.42, 4.0, 29], "900 K": [0.039, 0.39, 3.8, 29]}, "conductivity_over_relaxation_time_by_axis_1e18_per_ohm_m_s": {"a": {"300 K": [0.05, 0.5, 4.8, 40], "600 K": [0.049, 0.48, 4.7, 40], "900 K": [0.047, 0.47, 4.6, 39]}, "b": {"300 K": [0.037, 0.37, 3.6, 33], "600 K": [0.036, 0.36, 3.6, 33], "900 K": [0.035, 0.35, 3.5, 32]}, "c": {"300 K": [0.044, 0.44, 4.0, null], "600 K": [0.04, 0.4, 3.7, null], "900 K": [0.036, 0.36, 3.3, null]}}, "undoped_seebeck_coefficient_microvolt_per_K": {"900 K": -803}, "undoped_seebeck_coefficient_with_scattering_by_density_of_states_microvolt_per_K": {"900 K": -915}, "undoped_seebeck_coefficient_by_axis_microvolt_per_K": {"a": {"900 K": -842}, "b": {"900 K": -668}, "c": {"900 K": -901}}, "undoped_conductivity_over_relaxation_time_1e18_per_ohm_m_s": {"900 K": 0.00043}, "undoped_conductivity_over_relaxation_time_by_axis_1e18_per_ohm_m_s": {"a": {"900 K": 0.0005}, "b": {"900 K": 0.00041}, "c": {"900 K": 0.00037}}, "undoped_carriers_of_each_sign_per_cm3": {"900 K": 9900000000000000.0}, "fermi_level_above_the_conduction_band_bottom_eV": {"300 K": [-0.06, 0.0, 0.12, 0.47], "600 K": [-0.19, -0.06, 0.1, 0.47], "900 K": [-0.33, -0.15, 0.06, 0.46]}, "conductivity_mass_in_electron_masses": {"300 K": [0.64, 0.65, 0.68, 0.97], "600 K": [0.67, 0.68, 0.7, 0.97], "900 K": [0.71, 0.72, 0.74, 0.99]}, "seebeck_mass_in_electron_masses": {"300 K": [0.63, 0.63, 0.65, 0.71], "600 K": [0.64, 0.64, 0.65, 0.71], "900 K": [0.65, 0.65, 0.66, 0.7]}, "highest_power_factor_over_relaxation_time_1e10_W_per_m_K2_s": {"300 K": 3.3, "600 K": 8.9, "900 K": 15}, "doping_at_that_power_factor_per_cm3": {"300 K": 4e+19, "600 K": 1e+20, "900 K": 2e+20}, "seebeck_coefficient_at_that_power_factor_microvolt_per_K": {"300 K": -131, "600 K": -139, "900 K": -145}, "gap_of_these_bands_eV": 1.64}, "structure": {"cell": {"a": 6.337, "b": 4.922, "c": 16.201}, "sites": [["Ag", "8d", 0.1163, 0.2285, 0.0384], ["Si", "8d", 0.1076, 0.2352, 0.8381], ["O", "4c", 0, 0.7037, 0.25], ["O", "8d", 0.0453, 0.3041, 0.586], ["O", "8d", 0.1751, 0.0855, 0.3434]], "relaxed_in": "r²SCAN", "starting_structure": "a calculated one from the Materials Cloud three-dimensional crystals database, as copied in the data set Massive Atomic Diversity"}, "ground_state": {"method": "r²SCAN", "program": "dft", "energy_above_hull_meV_per_atom": 40, "magnetic_order": "none"}, "notes_on_the_results": {"notes": ["The bands have a gap of 1.64 eV, against a gap of 1.68 eV without spin–orbit coupling.", "The sums count the calculated bands' states within 1.2 eV of the band edges, with BoltzTraP2's limit on the Fermi function's argument (fd._FD_XMAX) set to 60. For the second set, our script finds the mean squared velocity at each energy in bins of 0.005 meV, on up to eight randomly shifted k-meshes.", "BoltzTraP2 interpolated the bands from 342 k-points that symmetry leaves distinct, and misses further points near the edges by about 2 meV. The crystal's lattice planes lie up to 16.2 Å apart, so each k-point near a band edge was put on a line of 16 across the zone, at right angles to those planes. As a check, the sums were repeated with lines of half as many, and with a Fourier series that is smoother from one line to the next, each time with other random shifts. That changes the given tables of Seebeck coefficients and conductivities by 5% or less, with a coefficient's size taken as at least 86 μV/K and at most 500. Any that it changes by over 5%, or doesn't give, is null, as is an axis's coefficient wherever its conductivity is. So is any mass or power factor that rests on one, or itself changes by over 10%, or whose best doping isn't settled.", "The undoped values hang on the gap, and the coefficient above all on the assumption that electrons and holes have the same relaxation time. At 900 K they hold only for a perfect crystal, since a real one's defects can outnumber so few carriers. At 300 and 600 K so few carriers cross the gap that they aren't given."]}, "run_times": {"this_property": ["r²SCAN+SOC single point with band energies, 3 runs (36 atoms, 24 k-points): from 58 s (bands at 30 k-points) to 1.8 min (bands at 75 k-points) on 16 vCPUs (Intel Xeon), summing to 3.9 min.", "r²SCAN+SOC single point with band energies, 2 runs (36 atoms, 24 k-points): 5.6 min (bands at 129 k-points) and 6.4 min (bands at 130 k-points) on 16 vCPUs (Intel Xeon).", "BoltzTraP2, band interpolation and Boltzmann transport, 3 runs (36 atoms, 22 bands): from 15 s (185 irreducible k-points) to 23 s (342 irreducible k-points) on 4 vCPUs (AMD EPYC), summing to 59 s.", "Together these used 4.3 vCPU-hours."]}}